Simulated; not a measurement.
{"formula": "BaSn5", "space_group": "P6/mmm", "property": "sound speeds, the Debye temperature, and rough estimates of the thermal conductivity", "method": {"name": "Christoffel's equation for sound, starting from the crystal as relaxed in revPBE", "program": "dft", "run_in": "revPBE", "by_quantity": ["Debye temperature, longitudinal speed of sound, transverse speed of sound: revPBE, from the elastic constants"], "in_general": "The elastic constants, from strained cells in the ground state's own method, give the speeds and the Debye temperature. Cahill's model gives the conductivity of a glass, and Slack's formula a rough one for the crystal, with no scattering calculated and the anharmonicity guessed from Poisson's ratio. In our test on 51 measured crystals, with r²SCAN's elastic constants, Slack's was typically off by a factor of 2.6, either way. The ground state's own program gives the stresses. Our own scripts fit the elastic constants to them, and apply the published formulas."}, "values": {"longitudinal_sound_speed_of_a_polycrystal_in_km/s": 2.79, "shear_sound_speed_of_a_polycrystal_in_km/s": 1.42, "Debye_mean_of_the_sound_speeds_in_km/s": 1.56, "highest_sound_speed_in_any_direction_in_km/s": 3.0, "lowest_sound_speed_in_any_direction_in_km/s": 1.09, "acoustic_impedance_of_a_polycrystal_in_MRayl": 17.8, "Debye_temperature_from_the_elastic_constants_in_K": 147, "least_lattice_thermal_conductivity_at_300_K_by_Cahill's_model_in_W/(m_K)": 0.31, "lattice_thermal_conductivity_at_300_K_by_Slack's_formula_in_W/(m_K)": null}, "structure": {"cell": {"a": 5.482, "c": 7.303}, "sites": [["Ba", "1a", 0, 0, 0], ["Sn", "1b", 0, 0, 0.5], ["Sn", "4h", "1/3", "2/3", 0.2942]], "relaxed_in": "revPBE", "starting_structure": "a calculated one from the Materials Project"}, "notes_on_the_results": {"notes": ["Sound, from the elastic constants by the DFT code's revPBE: in a polycrystal 2.79 km/s lengthwise and 1.42 in shear, from a bulk modulus of 32.5 GPa, a shear modulus of 13.0 GPa and a density of 6.39 g/cm³. Its acoustic impedance is 17.8 MRayl.", "The three waves' speeds in km/s are 3.00, 1.58 and 1.09 along a; 2.79, 1.58 and 1.58 along c. Over all directions they range from 1.09 to 3.00.", "Debye temperature: 147 K, from a mean speed of 1.56 km/s, which is over the single crystal's directions and weights the slowest waves most.", "Cahill's model gives 0.31 W/(m K) at 300 K for the conductivity that its lattice would have as a glass, which is roughly the least that it could have.", "In revPBE it is a metal, whose electrons carry and scatter heat, so Slack's estimate is left out."]}, "run_times": {"this_calculation": ["revPBE relaxation in a fixed cell for the elastic constants, 4 runs (6 atoms, 1,690 k-points): from 8 s (3 steps) to 1.7 min (5 steps) on 16 vCPUs, summing to 2.8 min."]}}